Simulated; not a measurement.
{"formula": "Rb3Sr2UO6", "space_group": "C2/m", "property": "refractive index and optical absorption", "method": {"name": "r²SCAN+U by independent particles, moved to HSE06's gap, without excitons, local fields, phonons or spin–orbit coupling", "program": "dft", "known_error": "We have no test on magnets, and in our tests on 54 other crystals with direct gaps over 1.2 eV, it missed the refractive index measured below the gap by 3% on average."}, "notes": ["In a magnet one shift for all transitions is crude, and those within an ion's own shell, which colour many such crystals, are missing. With uranium, spin–orbit coupling could lower the edge by anything from almost nothing to about 1.2 eV, and no value from this spectrum is corrected for that. If p, d or f levels of uranium form a band edge, spin–orbit coupling mixes them, which can brighten a weak or forbidden transition, though not one that parity forbids, and can shrink the spread between polarisations. r²SCAN+U misplaces the f levels of uranium, so the transitions from or to them are unreliable.", "Spin–orbit coupling, which is left out, splits a partly filled f shell, and may change the gap and this spectrum markedly.", "The onsets share the error of HSE06's gap. We have no test on such magnets, and in our tests on four magnetic dioxides of actinides HSE06 missed the measured gap by 0.3 eV on average.", "Coordinates of k are in the reciprocal axes of the conventional cell.", "The remaining notes are on the crystal's structure and ground state.", "The ground state's moments on uranium are the spins alone, without the orbital moments that spin–orbit coupling brings. The real moments on uranium, and their order, may be quite different, or they may vanish.", "In our tests on UO₂, CeO₂ and CeF₃, the gap in r²SCAN+U was about 1 to 3 eV too narrow (against the measured gaps in Chen and Kaltsoyannis, J. Phys. Chem. C 126, 11426, 2022; Lukens et al., Chemical Science, 2023; and Itoh et al., Journal of Luminescence, 2009).", "With spin–orbit coupling a gap in r²SCAN+U is usually too narrow, so it needn't be nearer the real one than the gap without.", "r²SCAN+U can choose the wrong magnetic order, or give one to a crystal that really has none."], "caution": "Some of these results are doubtful; see the notes after them.", "values": {"refractive_index_at_long_wavelengths": 1.81, "electronic_permittivity": 3.28, "refractive_index_at_589_nm": 1.84, "refractive_index_at_589_nm_by_polarisation": {"perpendicular to the ab plane": 1.82, "along a": 1.86, "along b": 1.86}, "birefringence_at_long_wavelengths": 0.038, "birefringence_at_589_nm": 0.04, "abbe_number": 37, "onset_of_direct_absorption_at_1_per_μm_eV": 4.01, "onset_above_band_gap_eV": 0.35, "onset_of_direct_absorption_at_10_per_μm_eV": 5.55, "direct_absorption_at_589_nm_per_μm": 0, "efficiency_of_an_ideal_solar_cell_0.5_μm_thick_by_direct_absorption_percent": 0.1}, "structure": {"cell": {"a": 6.329, "b": 10.949, "c": 6.827, "beta": 107.98}, "sites": [["Rb", "2a", 0, 0, 0], ["Rb", "4g", 0, 0.3303, 0], ["Sr", "4h", 0, 0.1665, 0.5], ["U", "2d", 0, 0.5, 0.5], ["O", "4i", 0.2712, 0, 0.6842], ["O", "8j", 0.2065, 0.3546, 0.6827]], "relaxed_in": "r²SCAN+U (U = 1 eV on uranium)", "starting_structure": "a calculated one from the Alexandria database"}, "ground_state": {"method": "r²SCAN+U", "program": "dft", "energy_above_hull_meV_per_atom": 0, "magnetic_order": "ferromagnetic", "kind_of_order_is_decided_in_this_method": false}, "notes_on_the_results": {"notes": ["Every transition is moved up by 1.06 eV, which makes the least direct gap 3.66 eV, as in HSE06. That is also its band gap.", "The transition across r²SCAN+U's least direct gap, at the zone-boundary point k = (0, 0, 0.5), is forbidden or nearly so: its Kane energy 2|p|²/m is under 0.01 eV. The first transition at that point whose mean Kane energy is 1 eV or more lies 2.96 eV higher.", "Direct absorption that is under 1 per μm, but can still matter in a thick piece, begins at the least direct gap of 3.66 eV.", "Some polarisation reaches 1 per μm at 4.00 eV, but from 4.09 to 5.27 eV none does, and only at 5.39 eV do they all. The first polarisation lies at 10° from a and the last nearly perpendicular to the bc plane, 22° apart. In between, the strongest absorption falls back to 0.13 per μm, at 4.29 eV.", "Up to 11 eV, the mean ε₂, smoothed by 0.1 eV, has peaks of 2.7 at 6.0 eV, 3.9 at 7.6 eV and 3.5 at 10.2 eV.", "A weaker band lies below the main absorption, and the onset at 1 per μm may be either's.", "The remaining notes are on the crystal's structure and ground state.", "The magnetic order is undecided, since the lowest states are too close to rank with confidence.", "The gap depends on the order: in r²SCAN+U and on the same k-points, another state, with opposed spins and no net moment, has a gap that is 0.07 eV wider."]}, "run_times": {"this_property": ["HSE06 single point with band energies, 2 runs (12 atoms, 36 k-points, bands at 5 k-points, spin-polarised): 2.0 to 2.2 min each on 16 vCPUs (AMD EPYC).", "PBEsol+U single point, 2 runs (12 atoms, 18 k-points, spin-polarised): 14 to 19 s each on 4 vCPUs (Intel Xeon).", "PBEsol+U search for the lowest filling of the orbitals (12 atoms, 18 k-points, spin-polarised, light settings): 79 s on 4 vCPUs (Intel Xeon).", "r²SCAN+U single point with independent-particle optics, 2 runs (12 atoms, 192 k-points, spin-polarised): 27 s (1 k-point for the optics, 44 empty bands) and 5.7 min (67 empty bands, k·p interpolation between the k-points) on 16 vCPUs (AMD EPYC).", "Together these used 2.9 vCPU-hours."]}}